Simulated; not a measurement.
{"formula": "ScAl", "space_group": "Pm-3m", "property": "formation and cohesive energy", "units": {"formation energy": "eV per atom", "cohesive energy": "eV per atom"}, "notes": ["These energies are for 0 K, without zero-point motion, and without spin–orbit coupling unless their method names it.", "The starting structure is a calculated one from the Materials Project, with 2 atoms in the primitive cell.", "A method without structure_from relaxed the crystal itself. Its time sums all of its runs on this crystal, with any search of magnetic orders. A method with structure_from starts from that ground state, whose runs its time leaves out, and so does one with relaxed_again_from, which then relaxes the crystal by its own method. Runs on elements and free atoms, which many crystals share, are mostly left out too. Machines differ, so like runs' times can differ severalfold. K-points are counted before symmetry."], "calculated": {"learned potentials": [{"method": "MACE-MPA-0 (a learned potential that was trained on PBE), at its own relaxed structure and not DFT's", "program": "UPET 0.3.1; MACE 0.3.16; ASE 3.30", "values": {"formation energy": -0.447}, "vCPU_hours": 0.49, "longest_run": "The learned potentials MACE-MPA-0, PET-MAD, PET-OMat and PET-OMATPES, relaxation in each (40 atoms): 37 s on 4 vCPUs (AMD EPYC)", "time_is_shared_with": ["PET-MAD", "PET-OMATPES", "PET-OMat"]}, {"method": "PET-MAD (a learned potential that was trained on r²SCAN), at its own relaxed structure and not DFT's", "program": "UPET 0.3.1; MACE 0.3.16; ASE 3.30", "values": {"formation energy": -0.481}, "vCPU_hours": 0.49, "longest_run": "The learned potentials MACE-MPA-0, PET-MAD, PET-OMat and PET-OMATPES, relaxation in each (40 atoms): 37 s on 4 vCPUs (AMD EPYC)", "time_is_shared_with": ["PET-OMATPES", "PET-OMat", "MACE-MPA-0"]}, {"method": "PET-OMat (a learned potential that was trained on PBE), at its own relaxed structure and not DFT's", "program": "UPET 0.3.1; MACE 0.3.16; ASE 3.30", "values": {"formation energy": -0.449}, "vCPU_hours": 0.49, "longest_run": "The learned potentials MACE-MPA-0, PET-MAD, PET-OMat and PET-OMATPES, relaxation in each (40 atoms): 37 s on 4 vCPUs (AMD EPYC)", "time_is_shared_with": ["PET-MAD", "PET-OMATPES", "MACE-MPA-0"]}, {"method": "PET-OMATPES (a learned potential that was trained on r²SCAN), at its own relaxed structure and not DFT's", "program": "UPET 0.3.1; MACE 0.3.16; ASE 3.30", "values": {"formation energy": -0.465}, "vCPU_hours": 0.49, "longest_run": "The learned potentials MACE-MPA-0, PET-MAD, PET-OMat and PET-OMATPES, relaxation in each (40 atoms): 37 s on 4 vCPUs (AMD EPYC)", "time_is_shared_with": ["PET-MAD", "PET-OMat", "MACE-MPA-0"]}], "the local density approximation": [{"method": "LDA", "program": "our DFT code", "notes": ["Its PAW files were made for PBE, and in tests two programs' LDA formation energies typically differed by 0.01 eV per atom, and by 0.02 in oxides."], "values": {"formation energy": -0.49}, "vCPU_hours": 0.029, "longest_run": "Our DFT code, LDA relaxation (2 atoms, 2,916 k-points, 5 steps): 6 s on 4 vCPUs (AMD EPYC)"}], "GGAs": [{"method": "AM05", "program": "VASP 6.6.1", "values": {"formation energy": -0.46}}, {"method": "BLYP", "program": "our DFT code", "values": {"formation energy": -0.46}, "vCPU_hours": 0.028, "longest_run": "Our DFT code, BLYP relaxation (2 atoms, 2,916 k-points, 4 steps): 5 s on 4 vCPUs (AMD EPYC)"}, {"method": "PBE", "program": "VASP 6.6.1", "values": {"formation energy": -0.452}}, {"method": "PBE", "program": "our DFT code", "values": {"formation energy": -0.45}, "vCPU_hours": 0.029, "longest_run": "Our DFT code, PBE relaxation (2 atoms, 5,488 k-points, 4 steps): 6 s on 4 vCPUs (AMD EPYC)"}, {"method": "PBEsol", "program": "our DFT code", "values": {"formation energy": -0.467}, "vCPU_hours": 0.027, "longest_run": "Our DFT code, PBEsol relaxation (2 atoms, 2,916 k-points, 5 steps): 5 s on 4 vCPUs (AMD EPYC)"}, {"method": "PBEsol", "program": "VASP 6.6.1", "values": {"formation energy": -0.468}}, {"method": "revPBE", "program": "our DFT code", "notes": ["Its formation energy is from hcp Sc (space group P6_3/mmc, ferromagnetic in revPBE, unlike the real metal) and fcc Al (space group Fm-3m)."], "values": {"formation energy": -0.436}, "vCPU_hours": 0.05, "longest_run": "Our DFT code, revPBE relaxation (2 atoms, 2,916 k-points, 5 steps): 5 s on 4 vCPUs (AMD EPYC)"}, {"method": "RPBE", "program": "our DFT code", "notes": ["Its formation energy is from hcp Sc (space group P6_3/mmc, ferromagnetic in RPBE, unlike the real metal) and fcc Al (space group Fm-3m)."], "values": {"formation energy": -0.431}, "vCPU_hours": 0.05, "longest_run": "Our DFT code, RPBE relaxation (2 atoms, 2,916 k-points, 5 steps): 5 s on 4 vCPUs (AMD EPYC)"}], "GGAs with dispersion forces": [{"method": "BEEF-vdW", "program": "VASP 6.6.1", "notes": ["Its formation energy is from hcp Sc (space group P6_3/mmc, ferromagnetic in BEEF-vdW, unlike the real metal) and fcc Al (space group Fm-3m)."], "values": {"formation energy": -0.453}}, {"method": "optB86b-vdW", "program": "VASP 6.6.1", "values": {"formation energy": -0.476}}, {"method": "optB88-vdW", "program": "VASP 6.6.1", "values": {"formation energy": -0.482}}, {"method": "PBE+D3", "program": "our DFT code", "values": {"formation energy": -0.473}, "vCPU_hours": 0.029, "longest_run": "Our DFT code, PBE+D3 relaxation (2 atoms, 5,488 k-points, 4 steps): 6 s on 4 vCPUs (AMD EPYC)"}, {"method": "rev-vdW-DF2", "program": "VASP 6.6.1", "values": {"formation energy": -0.472}}, {"method": "revPBE+D3", "program": "our DFT code", "values": {"formation energy": -0.478}, "vCPU_hours": 0.031, "longest_run": "Our DFT code, revPBE+D3 relaxation (2 atoms, 2,916 k-points, 5 steps): 6 s on 4 vCPUs (AMD EPYC)"}, {"method": "rVV10", "program": "VASP 6.6.1", "values": {"formation energy": -0.448}}, {"method": "vdW-DF-cx", "program": "VASP 6.6.1", "values": {"formation energy": -0.475}}, {"method": "vdW-DF2", "program": "VASP 6.6.1", "values": {"formation energy": -0.45}}, {"method": "vdW-DF3-opt2", "program": "VASP 6.6.1", "values": {"formation energy": -0.475}}, {"method": "BEEF-vdW, with its ensemble's spread", "program": "VASP 6.6.1", "relaxed_again_from": "r²SCAN", "uncertainty_of_the_calculation": {"formation energy": 0.04}, "values": {"formation energy": -0.453}}], "meta-GGAs": [{"method": "LAK", "program": "VASP 6.6.1", "notes": ["Its formation energy is from hcp Sc (space group P6_3/mmc, ferromagnetic in LAK, unlike the real metal) and fcc Al (space group Fm-3m)."], "values": {"formation energy": -0.462}}, {"method": "MS2", "program": "VASP 6.6.1", "notes": ["Its formation energy is from hcp Sc (space group P6_3/mmc, ferromagnetic in MS2, unlike the real metal) and fcc Al (space group Fm-3m)."], "values": {"formation energy": -0.462}}, {"method": "revTPSS", "program": "VASP 6.6.1", "notes": ["In our tests this functional took one or more elements, which it isn't run on, to energies that seem too low by over 0.1 eV per atom. A compound could do the same."], "values": {"formation energy": -0.467}}, {"method": "r²SCAN", "program": "our DFT code", "notes": ["Its formation energy is from hcp Sc (space group P6_3/mmc, ferromagnetic in r²SCAN, unlike the real metal; the moments lower it by about 40 meV per atom) and fcc Al (space group Fm-3m)."], "values": {"formation energy": -0.472, "cohesive energy": 4.28}, "vCPU_hours": 0.076, "longest_run": "Our DFT code, r²SCAN relaxation (2 atoms, 2,916 k-points, spin-polarised, 4 steps): 9 s on 4 vCPUs (Intel Xeon 6975P-C)"}, {"method": "r²SCAN", "program": "VASP 6.6.1", "notes": ["Its formation energy is from hcp Sc (space group P6_3/mmc, ferromagnetic in r²SCAN, unlike the real metal; the moments lower it by about 40 meV per atom) and fcc Al (space group Fm-3m)."], "values": {"formation energy": -0.469, "cohesive energy": 4.28}}, {"method": "r²SCAN", "program": "ABINIT 10.8.3", "notes": ["Its formation energy is from hcp Sc (space group P6_3/mmc, ferromagnetic in r²SCAN, unlike the real metal; the moments lower it by about 40 meV per atom) and fcc Al (space group Fm-3m)."], "values": {"formation energy": -0.479}}, {"method": "r²SCAN+D3", "program": "our DFT code", "notes": ["Its formation energy is from hcp Sc (space group P6_3/mmc, ferromagnetic in r²SCAN+D3, unlike the real metal; the moments lower it by about 40 meV per atom) and fcc Al (space group Fm-3m)."], "values": {"formation energy": -0.483}, "vCPU_hours": 0.068, "longest_run": "Our DFT code, r²SCAN+D3 relaxation (2 atoms, 2,916 k-points, spin-polarised, 4 steps): 9 s on 4 vCPUs (AMD EPYC)"}, {"method": "r²SCAN+D4", "program": "our DFT code", "notes": ["Its formation energy is from hcp Sc (space group P6_3/mmc, ferromagnetic in r²SCAN+D4, unlike the real metal; the moments lower it by about 40 meV per atom) and fcc Al (space group Fm-3m)."], "values": {"formation energy": -0.475}, "vCPU_hours": 0.058, "longest_run": "Our DFT code, r²SCAN+D4 relaxation (2 atoms, 2,916 k-points, spin-polarised, 4 steps): 7 s on 4 vCPUs (AMD EPYC)"}, {"method": "r²SCAN+rVV10", "program": "our DFT code", "notes": ["Its formation energy is from hcp Sc (space group P6_3/mmc, ferromagnetic in r²SCAN+rVV10, unlike the real metal; the moments lower it by about 40 meV per atom) and fcc Al (space group Fm-3m)."], "values": {"formation energy": -0.478, "cohesive energy": 4.46}, "vCPU_hours": 0.064, "longest_run": "Our DFT code, r²SCAN+rVV10 relaxation (2 atoms, 2,916 k-points, spin-polarised, 4 steps): 7 s on 4 vCPUs (AMD EPYC)"}, {"method": "SCAN", "program": "VASP 6.6.1", "notes": ["Its formation energy is from hcp Sc (space group P6_3/mmc, ferromagnetic in SCAN, unlike the real metal) and fcc Al (space group Fm-3m)."], "values": {"formation energy": -0.464}}], "hybrid functionals": [{"method": "B3LYP", "program": "our DFT code", "notes": ["Its formation energy is from hcp Sc (space group P6_3/mmc, ferromagnetic in the lowest state that our search found in B3LYP, unlike the real metal) and fcc Al (space group Fm-3m)."], "values": {"formation energy": -0.51}, "vCPU_hours": 0.32, "longest_run": "Our DFT code, B3LYP relaxation (2 atoms, 1,024 k-points, 4 steps): 53 s on 16 vCPUs (AMD EPYC)"}, {"method": "HSE06", "program": "our DFT code", "notes": ["Its formation energy is from hcp Sc (space group P6_3/mmc, ferromagnetic in the lowest state that our search found in HSE06, unlike the real metal; the moments lower it by about 60 meV per atom) and fcc Al (space group Fm-3m)."], "values": {"formation energy": -0.473}, "vCPU_hours": 0.33, "longest_run": "Our DFT code, HSE06 relaxation (2 atoms, 1,024 k-points, 4 steps): 57 s on 16 vCPUs (AMD EPYC)"}, {"method": "HSE06", "program": "VASP 6.6.1", "notes": ["Its formation energy is from hcp Sc (space group P6_3/mmc, ferromagnetic in the lowest state that our search found in HSE06, unlike the real metal; the moments lower it by about 60 meV per atom) and fcc Al (space group Fm-3m)."], "values": {"formation energy": -0.473}}, {"method": "HSE06+D3", "program": "our DFT code", "notes": ["Its formation energy is from hcp Sc (space group P6_3/mmc, ferromagnetic in the lowest state that our search found in HSE06+D3, unlike the real metal; the moments lower it by about 60 meV per atom) and fcc Al (space group Fm-3m)."], "values": {"formation energy": -0.514}, "vCPU_hours": 0.6, "longest_run": "Our DFT code, HSE06+D3 relaxation (2 atoms, 1,024 k-points, 5 steps): 2.0 min on 16 vCPUs (Intel Xeon)"}, {"method": "HSEsol", "program": "our DFT code", "notes": ["Its formation energy is from hcp Sc (space group P6_3/mmc, ferromagnetic in the lowest state that our search found in HSEsol, unlike the real metal) and fcc Al (space group Fm-3m)."], "values": {"formation energy": -0.496}, "vCPU_hours": 0.42, "longest_run": "Our DFT code, HSEsol relaxation (2 atoms, 1,024 k-points, 4 steps): 76 s on 16 vCPUs (AMD EPYC)"}, {"method": "PBE0", "program": "our DFT code", "notes": ["Its formation energy is from hcp Sc (space group P6_3/mmc, ferromagnetic in the lowest state that our search found in PBE0, unlike the real metal) and fcc Al (space group Fm-3m)."], "values": {"formation energy": -0.487}, "vCPU_hours": 0.38, "longest_run": "Our DFT code, PBE0 relaxation (2 atoms, 1,024 k-points, 4 steps): 68 s on 16 vCPUs (Intel Xeon)"}, {"method": "r²SCAN0", "program": "our DFT code", "notes": ["Its formation energy is from hcp Sc (space group P6_3/mmc, ferromagnetic in the lowest state that our search found in r²SCAN0, unlike the real metal) and fcc Al (space group Fm-3m)."], "values": {"formation energy": -0.479}, "vCPU_hours": 0.45, "longest_run": "Our DFT code, r²SCAN0 relaxation (2 atoms, 1,024 k-points, 4 steps): 82 s on 16 vCPUs (AMD EPYC)"}, {"method": "r²SCANh", "program": "our DFT code", "notes": ["Its formation energy is from hcp Sc (space group P6_3/mmc, ferromagnetic in the lowest state that our search found in r²SCANh, unlike the real metal; the moments lower it by about 75 meV per atom) and fcc Al (space group Fm-3m)."], "values": {"formation energy": -0.478}, "vCPU_hours": 0.53, "longest_run": "Our DFT code, r²SCANh relaxation (2 atoms, 1,024 k-points, 4 steps): 1.7 min on 16 vCPUs (Intel Xeon)"}], "the RPA": [{"method": "RPA", "program": "VASP 6.6.1", "structure_from": "r²SCAN", "uncertainty_of_the_calculation": {"formation energy": 0.03, "cohesive energy": 0.14}, "notes": ["The RPA's orbitals, r²SCAN's and not PBEsol's, were chosen here partly because they matched measured energies and volumes slightly better, in tests that may have included this crystal."], "values": {"formation energy": -0.46, "cohesive energy": 4.04}}]}, "without_a_value": [{"methods": ["r²SCAN-L in VASP"], "why": "Our set-up doesn't run it."}, {"methods": ["OFR2 in VASP"], "why": "Our set-up doesn't run it."}, {"methods": ["AFQMC on cohesion, on r²SCAN in our DFT code"], "why": "Our set-up doesn't run it: As it's set up here, AFQMC walks closed shells at one k-point, so it takes only an insulator without moments, and this crystal isn't one."}, {"methods": ["diffusion Monte Carlo on cohesion, on r²SCAN in our DFT code"], "why": "Our set-up doesn't run it: As it's set up here, diffusion Monte Carlo takes only an insulator without moments, and this crystal isn't one."}]}